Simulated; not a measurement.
{"material": "amorphous Al₂Ti₂O₇ on 4H-SiC", "family": "amorphous insulators on GaN and silicon carbide", "design": {"channel": "4H-SiC", "host": "Ti", "guest": "Al", "share": 0.5, "nitrogen": 0}, "what": "one periodic stack of amorphous Al₂Ti₂O₇ and 4H-SiC(0001), with two interfaces", "formula": "Al20Ti20C120H24O82Si120", "method": "Quenched from the melt with the learned potential PET-MAD, and partly relaxed in r²SCAN with the channel's inner planes held. The barriers use this stack's line-up, HSE06 edges for the channel, and dielectric-dependent PBE0 edges for the vibrating glass. The channel is two mirrored halves, whose backs are capped with hydrogen and face each other across a gap.", "check_against_measurements": {"summary": "Barriers for holes were compared with 18 photoemission values from three groups, mostly of simple oxides on GaN. A change of insulator within one group's values was 0.63 eV off, against 1.03 eV for predicting no change, but among the metal oxides alone it was hardly better than predicting no change. Barriers for electrons failed the same check (1.6 eV off, no better than no change), and oxynitrides, the interface's own dipole and the other properties are unchecked.", "properties": {"barrier for holes": {"bar": "missed, with an error in a change of 0.63 eV, where 0.5 was allowed and predicting no change gives 1.03", "least_change_taken_as_resolved": "0.65 eV"}}, "failed": {"barrier for electrons": "an error in a change of 1.63 eV, against a bar of 0.50 and 1.60 for predicting no change"}}, "known_limit": "Against 12 measured cases on GaN and SiC, ten of this method's conduction edges were within about 0.8 eV, as often high as low. MgO's was about 3 eV too low, and that of an oxide of Al and Ti 1.5 eV too high. So a change in the barrier for electrons between insulators was no better than predicting none.", "caveats": ["By our own rule, a cell is partly crystallised if its cations' strongest Bragg peak is over half a perfect crystal's. Glassy ones have 0.15 to 0.4 of it, and some lie between.", "The hybrid's gaps of these glasses can miss those of real films by about 2 eV either way. Silica's is 9.9 eV against a measured 8.9 (Afanas'ev and Stesmans, 2000), and MgO's barriers on GaN are 2.3 eV for holes and 0.1 for electrons, against a measured 1.2 and 2.8 (Supardan and colleagues, 2019)."], "why_null": "On GaN, this method put the conduction edge about 3 eV too low for MgO, and 1.5 eV too high for an oxide of Al and Ti, so it gives no barrier for electrons for insulators like those.", "against_photoemission": "This very pair wasn't compared. In the check's Al₂O₃ on 4H-SiC, the insulator's conduction edge over the channel's valence edge is 0.82 eV below one group's measured value, and the barrier for holes is 0.71 eV above one group's measured value. In the check's Al₂Hf₂O₇ on 4H-SiC, the insulator's conduction edge over the channel's valence edge is 0.24 eV below one group's measured value, and the barrier for holes is 1.01 eV above one group's measured value. This design may miss by another amount.", "quench_ps": 13.8, "partly_crystallised": false, "strongest_bragg_peak_of_the_cations": 0.318, "barriers_ev": {"electrons": null, "holes": 2.636}, "r2scan_gap_at_one_k_point_ev": 1.606, "largest_force_left_ev_angstrom": 0.057, "structure_from_learned_potential": {"lattice_angstrom": [[9.228, 5.328, 0.0], [-9.228, 5.328, 0.0], [0.0, 0.0, 44.875]], "sites_fractional": [["Si", 0.005, 0.5028, 0.6122], ["Si", 0.1683, 0.8355, 0.6111], ["Si", 0.0011, 0.0014, 0.611], ["Si", 0.1687, 0.3364, 0.6107], ["Si", 0.3343, 0.6675, 0.6095], ["Si", 0.3328, 0.1662, 0.6103], ["Si", 0.5006, 0.5006, 0.6104], ["Si", 0.6655, 0.8356, 0.6127], ["Si", 0.4998, 0.0078, 0.6116], ["Si", 0.6661, 0.337, 0.61], ["Si", 0.8336, 0.6696, 0.6108], ["Si", 0.8326, 0.176, 0.6128], ["C", 0.1674, 0.6682, 0.597], ["C", 0.3319, 0.001, 0.5963], ["C", 0.1673, 0.1694, 0.5971], ["C", 0.335, 0.5015, 0.5962], ["C", 0.5004, 0.8377, 0.598], ["C", 0.4993, 0.3338, 0.596], ["C", 0.6668, 0.6696, 0.5971], ["C", 0.8325, 0.0049, 0.5989], ["C", 0.6673, 0.1711, 0.5966], ["C", 0.8368, 0.5029, 0.5977], ["C", 0.0006, 0.834, 0.5965], ["C", 0.002, 0.3364, 0.5973], ["Si", 0.1663, 0.6667, 0.5547], ["Si", 0.3329, 0.0001, 0.5546], ["Si", 0.1667, 0.1671, 0.5548], ["Si", 0.3336, 0.5, 0.5544], ["Si", 0.5003, 0.8344, 0.5552], ["Si", 0.4998, 0.3331, 0.5544], ["Si", 0.6667, 0.6676, 0.5549], ["Si", 0.8328, 0.001, 0.5557], ["Si", 0.6668, 0.1673, 0.5548], ["Si", 0.8344, 0.5005, 0.555], ["Si", 0.0001, 0.8333, 0.5547], ["Si", 0.0001, 0.3337, 0.555], ["C", 0.1667, 0.5, 0.5407], ["C", 0.3333, 0.8333, 0.5407], ["C", 0.1667, 1.0, 0.5407], ["C", 0.3333, 0.3333, 0.5407], ["C", 0.5, 0.6667, 0.5407], ["C", 0.5, 0.1667, 0.5407], ["C", 0.6667, 0.5, 0.5407], ["C", 0.8333, 0.8333, 0.5407], ["C", 0.6667, 1.0, 0.5407], ["C", 0.8333, 0.3333, 0.5407], ["C", 0.0, 0.6667, 0.5407], ["C", 0.0, 0.1667, 0.5407], ["Si", 0.1667, 0.5, 0.4985], ["Si", 0.3333, 0.8333, 0.4985], ["Si", 0.1667, 1.0, 0.4985], ["Si", 0.3333, 0.3333, 0.4985], ["Si", 0.5, 0.6667, 0.4985], ["Si", 0.5, 0.1667, 0.4985], ["Si", 0.6667, 0.5, 0.4985], ["Si", 0.8333, 0.8333, 0.4985], ["Si", 0.6667, 1.0, 0.4985], ["Si", 0.8333, 0.3333, 0.4985], ["Si", 0.0, 0.6667, 0.4985], ["Si", 0.0, 0.1667, 0.4985], ["C", 0.1667, 0.6667, 0.4844], ["C", 0.3333, 0.0, 0.4844], ["C", 0.1667, 0.1667, 0.4844], ["C", 0.3333, 0.5, 0.4844], ["C", 0.5, 0.8333, 0.4844], ["C", 0.5, 0.3333, 0.4844], ["C", 0.6667, 0.6667, 0.4844], ["C", 0.8333, 0.0, 0.4844], ["C", 0.6667, 0.1667, 0.4844], ["C", 0.8333, 0.5, 0.4844], ["C", 0.0, 0.8333, 0.4844], ["C", 0.0, 0.3333, 0.4844], ["Si", 0.1667, 0.6667, 0.4423], ["Si", 0.3333, 0.0, 0.4423], ["Si", 0.1667, 0.1667, 0.4423], ["Si", 0.3333, 0.5, 0.4423], ["Si", 0.5, 0.8333, 0.4423], ["Si", 0.5, 0.3333, 0.4423], ["Si", 0.6667, 0.6667, 0.4423], ["Si", 0.8333, 0.0, 0.4423], ["Si", 0.6667, 0.1667, 0.4423], ["Si", 0.8333, 0.5, 0.4423], ["Si", 0.0, 0.8333, 0.4423], ["Si", 0.0, 0.3333, 0.4423], ["C", 1.0, 0.5, 0.4284], ["C", 0.1667, 0.8333, 0.4284], ["C", 0.0, 0.0, 0.4284], ["C", 0.1667, 0.3333, 0.4284], ["C", 0.3333, 0.6667, 0.4284], ["C", 0.3333, 0.1667, 0.4284], ["C", 0.5, 0.5, 0.4284], ["C", 0.6667, 0.8333, 0.4284], ["C", 0.5, 1.0, 0.4284], ["C", 0.6667, 0.3333, 0.4284], ["C", 0.8333, 0.6667, 0.4284], ["C", 0.8333, 0.1667, 0.4284], ["Si", 1.0, 0.5, 0.3862], ["Si", 0.1667, 0.8333, 0.3862], ["Si", 0.0, 0.0, 0.3862], ["Si", 0.1667, 0.3333, 0.3862], ["Si", 0.3333, 0.6667, 0.3862], ["Si", 0.3333, 0.1667, 0.3862], ["Si", 0.5, 0.5, 0.3862], ["Si", 0.6667, 0.8333, 0.3862], ["Si", 0.5, 1.0, 0.3862], ["Si", 0.6667, 0.3333, 0.3862], ["Si", 0.8333, 0.6667, 0.3862], ["Si", 0.8333, 0.1667, 0.3862], ["C", 0.1667, 0.6667, 0.3722], ["C", 0.3333, 0.0, 0.3722], ["C", 0.1667, 0.1667, 0.3722], ["C", 0.3333, 0.5, 0.3722], ["C", 0.5, 0.8333, 0.3722], ["C", 0.5, 0.3333, 0.3722], ["C", 0.6667, 0.6667, 0.3722], ["C", 0.8333, 0.0, 0.3722], ["C", 0.6667, 0.1667, 0.3722], ["C", 0.8333, 0.5, 0.3722], ["C", 0.0, 0.8333, 0.3722], ["C", 0.0, 0.3333, 0.3722], ["H", 0.1667, 0.6667, 0.3483], ["H", 0.3333, 0.0, 0.3483], ["H", 0.1667, 0.1667, 0.3483], ["H", 0.3333, 0.5, 0.3483], ["H", 0.5, 0.8333, 0.3483], ["H", 0.5, 0.3333, 0.3483], ["H", 0.6667, 0.6667, 0.3483], ["H", 0.8333, 0.0, 0.3483], ["H", 0.6667, 0.1667, 0.3483], ["H", 0.8333, 0.5, 0.3483], ["H", 0.0, 0.8333, 0.3483], ["H", 0.0, 0.3333, 0.3483], ["Si", 0.0004, 0.5054, 0.9994], ["Si", 0.1687, 0.8368, 0.9995], ["Si", 0.9994, 0.0044, 0.0004], ["Si", 0.1668, 0.3338, 0.0005], ["Si", 0.3301, 0.6684, 0.0], ["Si", 0.3303, 0.1669, 0.9999], ["Si", 0.5008, 0.504, 0.9993], ["Si", 0.6699, 0.8325, 1.0], ["Si", 0.4973, 0.0035, 0.9995], ["Si", 0.6678, 0.3327, 0.0001], ["Si", 0.829, 0.6643, 0.999], ["Si", 0.8281, 0.1654, 0.0], ["C", 0.1651, 0.6693, 0.0145], ["C", 0.3324, 0.0019, 0.0144], ["C", 0.1662, 0.1675, 0.0149], ["C", 0.3327, 0.5021, 0.0138], ["C", 0.501, 0.8358, 0.0124], ["C", 0.4994, 0.334, 0.0128], ["C", 0.6671, 0.6672, 0.0148], ["C", 0.8327, 0.0019, 0.0145], ["C", 0.6641, 0.1662, 0.0146], ["C", 0.8326, 0.5009, 0.0139], ["C", 0.9983, 0.834, 0.0122], ["C", 0.9979, 0.335, 0.0126], ["Si", 0.1661, 0.667, 0.0561], ["Si", 0.3332, 0.0003, 0.0561], ["Si", 0.1667, 0.1666, 0.0564], ["Si", 0.3334, 0.5006, 0.0559], ["Si", 0.5003, 0.8338, 0.0554], ["Si", 0.4999, 0.3334, 0.0555], ["Si", 0.6669, 0.6667, 0.0562], ["Si", 0.8332, 0.0002, 0.0562], ["Si", 0.666, 0.1664, 0.0563], ["Si", 0.8333, 0.5003, 0.0559], ["Si", 0.9995, 0.8332, 0.0554], ["Si", 0.9995, 0.3338, 0.0555], ["C", 0.1667, 0.5, 0.07], ["C", 0.3333, 0.8333, 0.07], ["C", 0.1667, 1.0, 0.07], ["C", 0.3333, 0.3333, 0.07], ["C", 0.5, 0.6667, 0.07], ["C", 0.5, 0.1667, 0.07], ["C", 0.6667, 0.5, 0.07], ["C", 0.8333, 0.8333, 0.07], ["C", 0.6667, 1.0, 0.07], ["C", 0.8333, 0.3333, 0.07], ["C", 0.0, 0.6667, 0.07], ["C", 0.0, 0.1667, 0.07], ["Si", 0.1667, 0.5, 0.1122], ["Si", 0.3333, 0.8333, 0.1122], ["Si", 0.1667, 1.0, 0.1122], ["Si", 0.3333, 0.3333, 0.1122], ["Si", 0.5, 0.6667, 0.1122], ["Si", 0.5, 0.1667, 0.1122], ["Si", 0.6667, 0.5, 0.1122], ["Si", 0.8333, 0.8333, 0.1122], ["Si", 0.6667, 1.0, 0.1122], ["Si", 0.8333, 0.3333, 0.1122], ["Si", 0.0, 0.6667, 0.1122], ["Si", 0.0, 0.1667, 0.1122], ["C", 0.1667, 0.6667, 0.1263], ["C", 0.3333, 0.0, 0.1263], ["C", 0.1667, 0.1667, 0.1263], ["C", 0.3333, 0.5, 0.1263], ["C", 0.5, 0.8333, 0.1263], ["C", 0.5, 0.3333, 0.1263], ["C", 0.6667, 0.6667, 0.1263], ["C", 0.8333, 0.0, 0.1263], ["C", 0.6667, 0.1667, 0.1263], ["C", 0.8333, 0.5, 0.1263], ["C", 0.0, 0.8333, 0.1263], ["C", 0.0, 0.3333, 0.1263], ["Si", 0.1667, 0.6667, 0.1683], ["Si", 0.3333, 0.0, 0.1683], ["Si", 0.1667, 0.1667, 0.1683], ["Si", 0.3333, 0.5, 0.1683], ["Si", 0.5, 0.8333, 0.1683], ["Si", 0.5, 0.3333, 0.1683], ["Si", 0.6667, 0.6667, 0.1683], ["Si", 0.8333, 0.0, 0.1683], ["Si", 0.6667, 0.1667, 0.1683], ["Si", 0.8333, 0.5, 0.1683], ["Si", 0.0, 0.8333, 0.1683], ["Si", 0.0, 0.3333, 0.1683], ["C", 1.0, 0.5, 0.1822], ["C", 0.1667, 0.8333, 0.1822], ["C", 0.0, 0.0, 0.1822], ["C", 0.1667, 0.3333, 0.1822], ["C", 0.3333, 0.6667, 0.1822], ["C", 0.3333, 0.1667, 0.1822], ["C", 0.5, 0.5, 0.1822], ["C", 0.6667, 0.8333, 0.1822], ["C", 0.5, 1.0, 0.1822], ["C", 0.6667, 0.3333, 0.1822], ["C", 0.8333, 0.6667, 0.1822], ["C", 0.8333, 0.1667, 0.1822], ["Si", 1.0, 0.5, 0.2244], ["Si", 0.1667, 0.8333, 0.2244], ["Si", 0.0, 0.0, 0.2244], ["Si", 0.1667, 0.3333, 0.2244], ["Si", 0.3333, 0.6667, 0.2244], ["Si", 0.3333, 0.1667, 0.2244], ["Si", 0.5, 0.5, 0.2244], ["Si", 0.6667, 0.8333, 0.2244], ["Si", 0.5, 1.0, 0.2244], ["Si", 0.6667, 0.3333, 0.2244], ["Si", 0.8333, 0.6667, 0.2244], ["Si", 0.8333, 0.1667, 0.2244], ["C", 0.1667, 0.6667, 0.2385], ["C", 0.3333, 0.0, 0.2385], ["C", 0.1667, 0.1667, 0.2385], ["C", 0.3333, 0.5, 0.2385], ["C", 0.5, 0.8333, 0.2385], ["C", 0.5, 0.3333, 0.2385], ["C", 0.6667, 0.6667, 0.2385], ["C", 0.8333, 0.0, 0.2385], ["C", 0.6667, 0.1667, 0.2385], ["C", 0.8333, 0.5, 0.2385], ["C", 0.0, 0.8333, 0.2385], ["C", 0.0, 0.3333, 0.2385], ["H", 0.1667, 0.6667, 0.2623], ["H", 0.3333, 0.0, 0.2623], ["H", 0.1667, 0.1667, 0.2623], ["H", 0.3333, 0.5, 0.2623], ["H", 0.5, 0.8333, 0.2623], ["H", 0.5, 0.3333, 0.2623], ["H", 0.6667, 0.6667, 0.2623], ["H", 0.8333, 0.0, 0.2623], ["H", 0.6667, 0.1667, 0.2623], ["H", 0.8333, 0.5, 0.2623], ["H", 0.0, 0.8333, 0.2623], ["H", 0.0, 0.3333, 0.2623], ["O", 0.6202, 0.3932, 0.8005], ["O", 0.9966, 0.0234, 0.9639], ["O", 0.4485, 0.1525, 0.7582], ["O", 0.8515, 0.8569, 0.6958], ["Ti", 0.2792, 0.9549, 0.7651], ["O", 0.1253, 0.8522, 0.7932], ["Ti", 0.9986, 0.6495, 0.7717], ["Al", 0.4787, 0.1513, 0.6725], ["O", 0.2387, 0.4202, 0.8164], ["O", 0.6731, 0.0091, 0.9191], ["O", 0.3049, 0.3513, 0.9125], ["O", 0.8301, 0.2128, 0.6484], ["O", 0.0029, 0.1671, 0.9158], ["O", 0.8372, 0.4776, 0.7527], ["Ti", 0.908, 0.3501, 0.7459], ["O", 0.3974, 0.9838, 0.8058], ["Ti", 0.6659, 0.82, 0.6897], ["Ti", 0.196, 0.5254, 0.6726], ["O", 0.3872, 0.9974, 0.6999], ["O", 0.0459, 0.2869, 0.7543], ["O", 0.2255, 0.5702, 0.9121], ["O", 0.188, 0.0377, 0.915], ["O", 0.2836, 0.3114, 0.7646], ["Al", 0.6609, 0.0371, 0.8494], ["Ti", 0.1591, 0.8995, 0.8883], ["O", 0.1456, 0.6633, 0.842], ["O", 0.8014, 0.8579, 0.9135], ["Ti", 0.5845, 0.2832, 0.886], ["Al", 0.4658, 0.5539, 0.7229], ["Ti", 0.2022, 0.4307, 0.7753], ["O", 0.629, 0.6101, 0.6995], ["O", 0.5909, 0.8541, 0.8644], ["O", 0.1678, 0.1777, 0.7001], ["Ti", 0.3035, 0.2994, 0.675], ["O", 0.4741, 0.3165, 0.6892], ["O", 0.8095, 0.6435, 0.9622], ["Ti", 0.8229, 0.345, 0.6759], ["O", 0.9981, 0.7557, 0.8662], ["O", 0.3199, 0.6468, 0.6461], ["Al", 0.9776, 0.881, 0.7267], ["Ti", 0.8096, 0.4773, 0.9343], ["O", 0.8019, 0.1456, 0.9636], ["O", 0.0693, 0.84, 0.6975], ["O", 0.5633, 0.1328, 0.8557], ["O", 0.491, 0.0253, 0.9628], ["O", 0.1413, 0.213, 0.8583], ["O", 0.4946, 0.7318, 0.7141], ["Al", 0.2286, 0.8471, 0.6849], ["O", 0.4056, 0.7104, 0.8179], ["O", 0.7752, 0.4571, 0.8584], ["O", 0.6948, 0.8277, 0.9639], ["O", 0.1643, 0.8312, 0.6475], ["Ti", 0.0093, 0.2395, 0.8762], ["O", 0.0567, 0.4285, 0.8638], ["Al", 0.2272, 0.5527, 0.8408], ["O", 0.0076, 0.9898, 0.6465], ["Ti", 0.9675, 0.5534, 0.8692], ["Ti", 0.1194, 0.1633, 0.7397], ["O", 0.8357, 0.1293, 0.8621], ["O", 0.6534, 0.99, 0.8116], ["O", 0.3358, 0.1664, 0.6472], ["Ti", 0.1757, 0.6632, 0.937], ["O", 0.3103, 0.6723, 0.9642], ["O", 0.1944, 0.7598, 0.7502], ["O", 0.779, 0.4903, 0.6944], ["Al", 0.9589, 0.8343, 0.6672], ["O", 0.6477, 0.2085, 0.6942], ["O", 0.665, 0.3519, 0.6469], ["O", 0.6426, 0.629, 0.8343], ["O", 0.1897, 0.8482, 0.9631], ["O", 0.7591, 0.3085, 0.9119], ["O", 0.173, 0.3219, 0.9646], ["O", 0.6816, 0.9876, 0.7061], ["O", 0.9563, 0.3763, 0.7055], ["O", 0.4605, 0.9009, 0.7536], ["O", 0.5131, 0.5217, 0.9639], ["O", 0.3701, 0.5475, 0.8635], ["Al", 0.0905, 0.7897, 0.8299], ["O", 0.2662, 0.8476, 0.9117], ["Al", 0.3388, 0.7303, 0.7322], ["O", 0.6861, 0.3233, 0.9638], ["O", 0.2399, 0.9672, 0.8514], ["Al", 0.4044, 0.1113, 0.8347], ["Al", 0.7294, 0.5332, 0.8252], ["O", 0.5579, 0.4797, 0.7468], ["Ti", 0.4849, 0.8834, 0.7955], ["O", 0.6754, 0.5034, 0.9162], ["Al", 0.6363, 0.8476, 0.9015], ["Al", 0.5274, 0.6891, 0.8431], ["Ti", 0.1873, 0.209, 0.9355], ["Al", 0.653, 0.1514, 0.9387], ["O", 0.1815, 0.3495, 0.6477], ["O", 0.1666, 0.0069, 0.7454], ["O", 0.3112, 0.4641, 0.6964], ["Ti", 0.4698, 0.3144, 0.775], ["O", 0.0183, 0.4981, 0.6497], ["O", 0.346, 0.2144, 0.8125], ["O", 0.9452, 0.0161, 0.7428], ["O", 0.0588, 0.5025, 0.7763], ["O", 0.8891, 0.7169, 0.7467], ["O", 0.3125, 0.1525, 0.9631], ["Ti", 0.8464, 0.0082, 0.9385], ["Al", 0.6567, 0.6469, 0.9407], ["Al", 0.3279, 0.0128, 0.94], ["O", 0.6547, 0.8282, 0.6493], ["O", 0.2313, 0.6848, 0.6974], ["Al", 0.7414, 0.5514, 0.7294], ["O", 0.4434, 0.2906, 0.8638], ["O", 0.5337, 0.6689, 0.9143], ["Ti", 0.5936, 0.068, 0.724], ["O", 0.4963, 0.0313, 0.6467], ["O", 0.4905, 0.1495, 0.9157], ["O", 0.7382, 0.1857, 0.75], ["O", 0.5015, 0.4898, 0.6465], ["O", 0.9146, 0.634, 0.811], ["Al", 0.3619, 0.5313, 0.9038], ["O", 0.9838, 0.5889, 0.9094], ["Al", 0.6367, 0.4869, 0.6711], ["O", 0.003, 0.5271, 0.9627], ["O", 0.336, 0.5797, 0.7525], ["O", 0.8297, 0.6724, 0.6476], ["Al", 0.3062, 0.3129, 0.8397]]}, "structure_after_r2scan": {"lattice_angstrom": [[9.228, 5.328, 0.0], [-9.228, 5.328, 0.0], [0.0, 0.0, 44.875]], "sites_fractional": [["Si", 0.0044, 0.5001, 0.6117], ["Si", 0.1674, 0.833, 0.6109], ["Si", 0.0005, 0.9986, 0.6111], ["Si", 0.1688, 0.3339, 0.6104], ["Si", 0.3338, 0.6652, 0.6093], ["Si", 0.3328, 0.1638, 0.6101], ["Si", 0.5006, 0.4979, 0.6104], ["Si", 0.6653, 0.8328, 0.6125], ["Si", 0.4996, 0.0052, 0.6112], ["Si", 0.6668, 0.3346, 0.6096], ["Si", 0.8329, 0.6667, 0.6106], ["Si", 0.8324, 0.1724, 0.6122], ["C", 0.1673, 0.6665, 0.5969], ["C", 0.3315, 0.9984, 0.5962], ["C", 0.1668, 0.1668, 0.5972], ["C", 0.3352, 0.4995, 0.5963], ["C", 0.5004, 0.8354, 0.5981], ["C", 0.4994, 0.3317, 0.5961], ["C", 0.6664, 0.6671, 0.5972], ["C", 0.8325, 0.0022, 0.5989], ["C", 0.6672, 0.1686, 0.5964], ["C", 0.8368, 0.5011, 0.5975], ["C", 0.0, 0.8318, 0.5965], ["C", 0.002, 0.334, 0.5972], ["Si", 0.1662, 0.6664, 0.5547], ["Si", 0.3327, 0.9996, 0.5545], ["Si", 0.1666, 0.1666, 0.5548], ["Si", 0.3338, 0.4997, 0.5544], ["Si", 0.5003, 0.8339, 0.5552], ["Si", 0.4997, 0.3327, 0.5544], ["Si", 0.6666, 0.667, 0.5549], ["Si", 0.8328, 0.0005, 0.5556], ["Si", 0.6667, 0.1669, 0.5547], ["Si", 0.8345, 0.5003, 0.5549], ["Si", 0.9999, 0.8328, 0.5547], ["Si", 0.0002, 0.3333, 0.5549], ["C", 0.1667, 0.5, 0.5407], ["C", 0.3333, 0.8333, 0.5407], ["C", 0.1667, 1.0, 0.5407], ["C", 0.3333, 0.3333, 0.5407], ["C", 0.5, 0.6667, 0.5407], ["C", 0.5, 0.1667, 0.5407], ["C", 0.6667, 0.5, 0.5407], ["C", 0.8333, 0.8333, 0.5407], ["C", 0.6667, 1.0, 0.5407], ["C", 0.8333, 0.3333, 0.5407], ["C", 0.0, 0.6667, 0.5407], ["C", 0.0, 0.1667, 0.5407], ["Si", 0.1667, 0.5, 0.4985], ["Si", 0.3333, 0.8333, 0.4985], ["Si", 0.1667, 1.0, 0.4985], ["Si", 0.3333, 0.3333, 0.4985], ["Si", 0.5, 0.6667, 0.4985], ["Si", 0.5, 0.1667, 0.4985], ["Si", 0.6667, 0.5, 0.4985], ["Si", 0.8333, 0.8333, 0.4985], ["Si", 0.6667, 1.0, 0.4985], ["Si", 0.8333, 0.3333, 0.4985], ["Si", 0.0, 0.6667, 0.4985], ["Si", 0.0, 0.1667, 0.4985], ["C", 0.1667, 0.6667, 0.4844], ["C", 0.3333, 0.0, 0.4844], ["C", 0.1667, 0.1667, 0.4844], ["C", 0.3333, 0.5, 0.4844], ["C", 0.5, 0.8333, 0.4844], ["C", 0.5, 0.3333, 0.4844], ["C", 0.6667, 0.6667, 0.4844], ["C", 0.8333, 0.0, 0.4844], ["C", 0.6667, 0.1667, 0.4844], ["C", 0.8333, 0.5, 0.4844], ["C", 0.0, 0.8333, 0.4844], ["C", 0.0, 0.3333, 0.4844], ["Si", 0.1667, 0.6667, 0.4423], ["Si", 0.3333, 0.0, 0.4423], ["Si", 0.1667, 0.1667, 0.4423], ["Si", 0.3333, 0.5, 0.4423], ["Si", 0.5, 0.8333, 0.4423], ["Si", 0.5, 0.3333, 0.4423], ["Si", 0.6667, 0.6667, 0.4423], ["Si", 0.8333, 0.0, 0.4423], ["Si", 0.6667, 0.1667, 0.4423], ["Si", 0.8333, 0.5, 0.4423], ["Si", 0.0, 0.8333, 0.4423], ["Si", 0.0, 0.3333, 0.4423], ["C", 1.0, 0.5, 0.4284], ["C", 0.1667, 0.8333, 0.4284], ["C", 0.0, 0.0, 0.4284], ["C", 0.1667, 0.3333, 0.4284], ["C", 0.3333, 0.6667, 0.4284], ["C", 0.3333, 0.1667, 0.4284], ["C", 0.5, 0.5, 0.4284], ["C", 0.6667, 0.8333, 0.4284], ["C", 0.5, 1.0, 0.4284], ["C", 0.6667, 0.3333, 0.4284], ["C", 0.8333, 0.6667, 0.4284], ["C", 0.8333, 0.1667, 0.4284], ["Si", 1.0, 0.5, 0.3862], ["Si", 0.1667, 0.8333, 0.3862], ["Si", 0.0, 0.0, 0.3862], ["Si", 0.1667, 0.3333, 0.3862], ["Si", 0.3333, 0.6667, 0.3862], ["Si", 0.3333, 0.1667, 0.3862], ["Si", 0.5, 0.5, 0.3862], ["Si", 0.6667, 0.8333, 0.3862], ["Si", 0.5, 1.0, 0.3862], ["Si", 0.6667, 0.3333, 0.3862], ["Si", 0.8333, 0.6667, 0.3862], ["Si", 0.8333, 0.1667, 0.3862], ["C", 0.1667, 0.6667, 0.3722], ["C", 0.3333, 0.0, 0.3722], ["C", 0.1667, 0.1667, 0.3722], ["C", 0.3333, 0.5, 0.3722], ["C", 0.5, 0.8333, 0.3722], ["C", 0.5, 0.3333, 0.3722], ["C", 0.6667, 0.6667, 0.3722], ["C", 0.8333, 0.0, 0.3722], ["C", 0.6667, 0.1667, 0.3722], ["C", 0.8333, 0.5, 0.3722], ["C", 0.0, 0.8333, 0.3722], ["C", 0.0, 0.3333, 0.3722], ["H", 0.1667, 0.6667, 0.3483], ["H", 0.3333, 0.0, 0.3483], ["H", 0.1667, 0.1667, 0.3483], ["H", 0.3333, 0.5, 0.3483], ["H", 0.5, 0.8333, 0.3483], ["H", 0.5, 0.3333, 0.3483], ["H", 0.6667, 0.6667, 0.3483], ["H", 0.8333, 0.0, 0.3483], ["H", 0.6667, 0.1667, 0.3483], ["H", 0.8333, 0.5, 0.3483], ["H", 0.0, 0.8333, 0.3483], ["H", 0.0, 0.3333, 0.3483], ["Si", 0.0004, 0.5037, 0.9997], ["Si", 0.1688, 0.8349, 0.9995], ["Si", 0.9996, 0.0028, 0.0005], ["Si", 0.1678, 0.3323, 0.0002], ["Si", 0.3304, 0.6666, 0.0002], ["Si", 0.3305, 0.1652, 0.9998], ["Si", 0.5013, 0.5031, 0.9991], ["Si", 0.6696, 0.8314, 0.0004], ["Si", 0.4975, 0.0019, 0.9996], ["Si", 0.6675, 0.3314, 0.9998], ["Si", 0.83, 0.6633, 0.9996], ["Si", 0.8282, 0.1639, 0.9999], ["C", 0.1654, 0.6678, 0.0145], ["C", 0.3325, 0.0007, 0.0142], ["C", 0.1666, 0.1663, 0.0146], ["C", 0.333, 0.5006, 0.0136], ["C", 0.5009, 0.8345, 0.0124], ["C", 0.4994, 0.3329, 0.0124], ["C", 0.6672, 0.6661, 0.0149], ["C", 0.8329, 0.0009, 0.0144], ["C", 0.6645, 0.1653, 0.0143], ["C", 0.8325, 0.4991, 0.0138], ["C", 0.9991, 0.8331, 0.0122], ["C", 0.9985, 0.3333, 0.0122], ["Si", 0.1661, 0.6668, 0.0562], ["Si", 0.3332, 0.0001, 0.0561], ["Si", 0.1668, 0.1665, 0.0563], ["Si", 0.3333, 0.5001, 0.0558], ["Si", 0.5002, 0.8336, 0.0555], ["Si", 0.4998, 0.3331, 0.0554], ["Si", 0.6668, 0.6664, 0.0563], ["Si", 0.8332, 0.0001, 0.0562], ["Si", 0.666, 0.1662, 0.0562], ["Si", 0.833, 0.4998, 0.056], ["Si", 0.9997, 0.833, 0.0555], ["Si", 0.9996, 0.3333, 0.0555], ["C", 0.1667, 0.5, 0.07], ["C", 0.3333, 0.8333, 0.07], ["C", 0.1667, 1.0, 0.07], ["C", 0.3333, 0.3333, 0.07], ["C", 0.5, 0.6667, 0.07], ["C", 0.5, 0.1667, 0.07], ["C", 0.6667, 0.5, 0.07], ["C", 0.8333, 0.8333, 0.07], ["C", 0.6667, 1.0, 0.07], ["C", 0.8333, 0.3333, 0.07], ["C", 0.0, 0.6667, 0.07], ["C", 0.0, 0.1667, 0.07], ["Si", 0.1667, 0.5, 0.1122], ["Si", 0.3333, 0.8333, 0.1122], ["Si", 0.1667, 1.0, 0.1122], ["Si", 0.3333, 0.3333, 0.1122], ["Si", 0.5, 0.6667, 0.1122], ["Si", 0.5, 0.1667, 0.1122], ["Si", 0.6667, 0.5, 0.1122], ["Si", 0.8333, 0.8333, 0.1122], ["Si", 0.6667, 1.0, 0.1122], ["Si", 0.8333, 0.3333, 0.1122], ["Si", 0.0, 0.6667, 0.1122], ["Si", 0.0, 0.1667, 0.1122], ["C", 0.1667, 0.6667, 0.1263], ["C", 0.3333, 0.0, 0.1263], ["C", 0.1667, 0.1667, 0.1263], ["C", 0.3333, 0.5, 0.1263], ["C", 0.5, 0.8333, 0.1263], ["C", 0.5, 0.3333, 0.1263], ["C", 0.6667, 0.6667, 0.1263], ["C", 0.8333, 0.0, 0.1263], ["C", 0.6667, 0.1667, 0.1263], ["C", 0.8333, 0.5, 0.1263], ["C", 0.0, 0.8333, 0.1263], ["C", 0.0, 0.3333, 0.1263], ["Si", 0.1667, 0.6667, 0.1683], ["Si", 0.3333, 0.0, 0.1683], ["Si", 0.1667, 0.1667, 0.1683], ["Si", 0.3333, 0.5, 0.1683], ["Si", 0.5, 0.8333, 0.1683], ["Si", 0.5, 0.3333, 0.1683], ["Si", 0.6667, 0.6667, 0.1683], ["Si", 0.8333, 0.0, 0.1683], ["Si", 0.6667, 0.1667, 0.1683], ["Si", 0.8333, 0.5, 0.1683], ["Si", 0.0, 0.8333, 0.1683], ["Si", 0.0, 0.3333, 0.1683], ["C", 1.0, 0.5, 0.1822], ["C", 0.1667, 0.8333, 0.1822], ["C", 0.0, 0.0, 0.1822], ["C", 0.1667, 0.3333, 0.1822], ["C", 0.3333, 0.6667, 0.1822], ["C", 0.3333, 0.1667, 0.1822], ["C", 0.5, 0.5, 0.1822], ["C", 0.6667, 0.8333, 0.1822], ["C", 0.5, 1.0, 0.1822], ["C", 0.6667, 0.3333, 0.1822], ["C", 0.8333, 0.6667, 0.1822], ["C", 0.8333, 0.1667, 0.1822], ["Si", 1.0, 0.5, 0.2244], ["Si", 0.1667, 0.8333, 0.2244], ["Si", 0.0, 0.0, 0.2244], ["Si", 0.1667, 0.3333, 0.2244], ["Si", 0.3333, 0.6667, 0.2244], ["Si", 0.3333, 0.1667, 0.2244], ["Si", 0.5, 0.5, 0.2244], ["Si", 0.6667, 0.8333, 0.2244], ["Si", 0.5, 1.0, 0.2244], ["Si", 0.6667, 0.3333, 0.2244], ["Si", 0.8333, 0.6667, 0.2244], ["Si", 0.8333, 0.1667, 0.2244], ["C", 0.1667, 0.6667, 0.2385], ["C", 0.3333, 0.0, 0.2385], ["C", 0.1667, 0.1667, 0.2385], ["C", 0.3333, 0.5, 0.2385], ["C", 0.5, 0.8333, 0.2385], ["C", 0.5, 0.3333, 0.2385], ["C", 0.6667, 0.6667, 0.2385], ["C", 0.8333, 0.0, 0.2385], ["C", 0.6667, 0.1667, 0.2385], ["C", 0.8333, 0.5, 0.2385], ["C", 0.0, 0.8333, 0.2385], ["C", 0.0, 0.3333, 0.2385], ["H", 0.1667, 0.6667, 0.2623], ["H", 0.3333, 0.0, 0.2623], ["H", 0.1667, 0.1667, 0.2623], ["H", 0.3333, 0.5, 0.2623], ["H", 0.5, 0.8333, 0.2623], ["H", 0.5, 0.3333, 0.2623], ["H", 0.6667, 0.6667, 0.2623], ["H", 0.8333, 0.0, 0.2623], ["H", 0.6667, 0.1667, 0.2623], ["H", 0.8333, 0.5, 0.2623], ["H", 0.0, 0.8333, 0.2623], ["H", 0.0, 0.3333, 0.2623], ["O", 0.6218, 0.378, 0.8002], ["O", 0.9977, 0.021, 0.9637], ["O", 0.4549, 0.1409, 0.7569], ["O", 0.8536, 0.851, 0.6959], ["Ti", 0.2807, 0.9421, 0.7652], ["O", 0.1288, 0.8382, 0.7934], ["Ti", 0.9998, 0.6373, 0.7717], ["Al", 0.4768, 0.1435, 0.6724], ["O", 0.2432, 0.4056, 0.817], ["O", 0.674, 0.0064, 0.9184], ["O", 0.3024, 0.3413, 0.9114], ["O", 0.8302, 0.2066, 0.6481], ["O", 0.0029, 0.1562, 0.9155], ["O", 0.8426, 0.469, 0.7519], ["Ti", 0.9135, 0.3412, 0.7449], ["O", 0.4029, 0.9701, 0.8051], ["Ti", 0.6686, 0.8137, 0.6895], ["Ti", 0.1936, 0.5174, 0.6717], ["O", 0.3857, 0.9899, 0.6993], ["O", 0.0541, 0.2813, 0.7533], ["O", 0.2186, 0.5557, 0.9129], ["O", 0.1859, 0.0272, 0.9148], ["O", 0.2886, 0.3036, 0.7645], ["Al", 0.6694, 0.0222, 0.8476], ["Ti", 0.1596, 0.8883, 0.8884], ["O", 0.1448, 0.6456, 0.8417], ["O", 0.7971, 0.8505, 0.9141], ["Ti", 0.5861, 0.2551, 0.8838], ["Al", 0.4689, 0.546, 0.7227], ["Ti", 0.2066, 0.4222, 0.7754], ["O", 0.6331, 0.6031, 0.6997], ["O", 0.5983, 0.8442, 0.8636], ["O", 0.1734, 0.1705, 0.7002], ["Ti", 0.3083, 0.2974, 0.6749], ["O", 0.4775, 0.3116, 0.6888], ["O", 0.8124, 0.6437, 0.9627], ["Ti", 0.8233, 0.3368, 0.6752], ["O", 0.0005, 0.7422, 0.8659], ["O", 0.3179, 0.6436, 0.646], ["Al", 0.9788, 0.8717, 0.7269], ["Ti", 0.8069, 0.4808, 0.9347], ["O", 0.8012, 0.142, 0.9632], ["O", 0.0693, 0.8314, 0.6976], ["O", 0.567, 0.1124, 0.8546], ["O", 0.4914, 0.0219, 0.9627], ["O", 0.1405, 0.19, 0.8572], ["O", 0.4967, 0.723, 0.7138], ["Al", 0.2275, 0.8382, 0.6846], ["O", 0.4128, 0.699, 0.8165], ["O", 0.7773, 0.4423, 0.8577], ["O", 0.6947, 0.8271, 0.9642], ["O", 0.1595, 0.8268, 0.6475], ["Ti", 0.0148, 0.224, 0.8758], ["O", 0.0583, 0.4127, 0.8644], ["Al", 0.2264, 0.5354, 0.8417], ["O", 0.0054, 0.9845, 0.6466], ["Ti", 0.9684, 0.5381, 0.8698], ["Ti", 0.1254, 0.155, 0.7396], ["O", 0.8428, 0.1187, 0.8606], ["O", 0.6609, 0.9774, 0.8097], ["O", 0.3364, 0.1629, 0.647], ["Ti", 0.1747, 0.6539, 0.9379], ["O", 0.3126, 0.6691, 0.9642], ["O", 0.1958, 0.7498, 0.7499], ["O", 0.7817, 0.4827, 0.6942], ["Al", 0.9627, 0.8295, 0.6668], ["O", 0.647, 0.2007, 0.6938], ["O", 0.6694, 0.3492, 0.6466], ["O", 0.6398, 0.6112, 0.8339], ["O", 0.1898, 0.8434, 0.9629], ["O", 0.7503, 0.3029, 0.911], ["O", 0.1755, 0.3189, 0.9641], ["O", 0.6803, 0.9799, 0.7058], ["O", 0.9601, 0.3688, 0.7047], ["O", 0.4615, 0.8906, 0.7525], ["O", 0.5156, 0.5212, 0.9637], ["O", 0.3718, 0.5484, 0.8647], ["Al", 0.0934, 0.7754, 0.8301], ["O", 0.2658, 0.8369, 0.9115], ["Al", 0.3404, 0.7203, 0.7316], ["O", 0.6845, 0.3209, 0.9632], ["O", 0.2424, 0.9508, 0.8511], ["Al", 0.4058, 0.0949, 0.8341], ["Al", 0.7305, 0.5189, 0.825], ["O", 0.5601, 0.4692, 0.7465], ["Ti", 0.4908, 0.8701, 0.7943], ["O", 0.6876, 0.5218, 0.9166], ["Al", 0.6336, 0.8421, 0.9015], ["Al", 0.5284, 0.6759, 0.843], ["Ti", 0.1872, 0.202, 0.9359], ["Al", 0.6521, 0.1475, 0.9388], ["O", 0.1827, 0.3462, 0.6476], ["O", 0.1685, 0.9956, 0.7457], ["O", 0.3134, 0.4579, 0.6963], ["Ti", 0.4735, 0.3011, 0.7743], ["O", 0.0181, 0.4935, 0.6494], ["O", 0.3429, 0.1904, 0.8101], ["O", 0.95, 0.0097, 0.7426], ["O", 0.0633, 0.4932, 0.7763], ["O", 0.8902, 0.7074, 0.7469], ["O", 0.3121, 0.1474, 0.9627], ["Ti", 0.8448, 0.0036, 0.939], ["Al", 0.6599, 0.6528, 0.9413], ["Al", 0.3261, 0.0042, 0.9403], ["O", 0.6556, 0.823, 0.6492], ["O", 0.232, 0.6777, 0.6974], ["Al", 0.7438, 0.5425, 0.7291], ["O", 0.4427, 0.2652, 0.8609], ["O", 0.5291, 0.6665, 0.9152], ["Ti", 0.5949, 0.0626, 0.7238], ["O", 0.4968, 0.0276, 0.6464], ["O", 0.4857, 0.1329, 0.9144], ["O", 0.7449, 0.178, 0.7495], ["O", 0.5025, 0.4848, 0.6467], ["O", 0.9147, 0.6223, 0.8104], ["Al", 0.36, 0.5242, 0.9046], ["O", 0.9816, 0.5791, 0.9094], ["Al", 0.6432, 0.4853, 0.6703], ["O", 0.0028, 0.5243, 0.9628], ["O", 0.3388, 0.571, 0.7523], ["O", 0.8281, 0.6667, 0.6477], ["Al", 0.3017, 0.2851, 0.8376]]}, "definitions": "The barrier for holes is the channel's valence edge less the insulator's, and that for electrons is the insulator's conduction edge less the channel's. By our own rule, the glass's valence edge passes over one filled level for every 20 anions, which in oxides usually puts it 0.2 to 0.7 eV under the highest, and with nitrogen can put it further. Its conduction edge passes over up to as many empty levels that are spread over fewer than ten atoms.", "run_times": ["r²SCAN and HSE06 on the channel's crystal (8 atoms): 8 s on 16 vCPUs (Intel Xeon).", "melt, quench and vibrations of the glass with PET-MAD, 6 runs (110 atoms): 818 to 1,363 s each on 4 vCPUs (Intel Xeon).", "r²SCAN relaxation of the glass in the DFT code, 6 runs (110 atoms): 114 to 442 s each on 16 vCPUs (AMD EPYC, Intel Xeon).", "levels of the glass in the DFT code, once with HSE06 and twice with dielectric-dependent PBE0, 6 runs (110 atoms): 258 to 387 s each on 16 vCPUs (AMD EPYC, Intel Xeon).", "melt and quench of the insulator on the channel with PET-MAD, 10 runs (290 atoms): 735 to 1,549 s each on 16 vCPUs (AMD EPYC, Intel Xeon).", "r²SCAN relaxation of the stack in the DFT code, 10 runs (386 atoms): 196 to 386 s each on 16 vCPUs (AMD EPYC)."]}